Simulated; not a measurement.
{"formula": "CdThTeO6", "space_group": "P-31c", "property": "refractive index and optical absorption", "method": {"name": "r²SCAN by independent particles, moved to HSE06's gap, without excitons, local fields, phonons or spin–orbit coupling", "program": "dft", "known_error": "In our tests on 54 crystals with direct gaps over 1.2 eV, it missed the refractive index measured below the gap by 3% on average, while Abbe numbers were about a quarter too high, and absorption near the edge was often only half the measured."}, "notes": ["If p, d or f levels of Te form a band edge, spin–orbit coupling mixes them, which can brighten a weak or forbidden transition, though not one that parity forbids.", "The remaining notes are on the crystal's structure and ground state.", "The gap in r²SCAN is typically 20 to 30% too narrow, by our tests."], "caution": "Some of these results are doubtful; see the notes after them.", "structure": {"cell": {"a": 5.487, "c": 9.741}, "sites": [["Cd", "2c", "1/3", "2/3", 0.25], ["Th", "2b", 0, 0, 0], ["Te", "2d", "2/3", "1/3", 0.25], ["O", "12i", 0.0496, 0.3735, 0.6363]], "relaxed_in": "r²SCAN", "starting_structure": "a calculated one from the Alexandria database"}, "values": {"refractive_index_at_long_wavelengths": 1.92, "electronic_permittivity": 3.7, "refractive_index_at_589_nm": 1.95, "refractive_index_at_589_nm_by_polarisation": {"across c": 1.96, "along c": 1.93}, "birefringence_at_long_wavelengths": 0.031, "birefringence_at_589_nm": 0.032, "abbe_number": 43, "onset_of_direct_absorption_at_1_per_μm_eV": 5.1, "onset_above_band_gap_eV": 0.5, "onset_of_direct_absorption_at_10_per_μm_eV": 6.03, "direct_absorption_at_589_nm_per_μm": 0, "efficiency_of_an_ideal_solar_cell_0.5_μm_thick_by_direct_absorption_percent": 0.0}, "ground_state": {"method": "r²SCAN", "program": "dft", "energy_above_hull_meV_per_atom": 27, "magnetic_order": "none"}, "notes_on_the_results": {"notes": ["Every transition is moved up by 1.08 eV, which makes the least direct gap 4.70 eV, as in HSE06. The band gap in HSE06 is 4.60 eV, and without phonons nothing is absorbed between the two.", "The transition across r²SCAN's least direct gap, at Γ, is weak: its Kane energy 2|p|²/m is 0.01 eV, as a mean over polarisations (0.02 across c and 0.00 along c). That is summed over the 2 transitions within about 0.03 eV of the lowest. The first transition at that point whose mean Kane energy is 1 eV or more lies 1.18 eV higher.", "Direct absorption that is under 1 per μm, but can still matter in a thick piece, begins at the least direct gap of 4.70 eV.", "The polarisations' onsets lie close together: their spread, from where one reaches 1 per μm to where all do, is 0.06 eV.", "Up to 12 eV, the mean ε₂, smoothed by 0.1 eV, has peaks of 2.5 at 6.6 eV and 7.5 at 9.7 eV.", "Spin–orbit coupling, which is left out, narrows the least direct gap by 0.08 eV, and may move the onsets by as much.", "The onsets share the error of HSE06's gap. In our tests on crystals other than halides to which it gave 4 to 6 eV, HSE06 missed 14 measured band gaps by 0.4 eV on average, nearly always too narrow, and 28 edges of absorption by as much, either way."]}, "run_times": {"this_property": ["HSE06 single point with band energies (18 atoms, 32 k-points, bands at 1 k-point): 27 s on 16 vCPUs (Intel Xeon).", "r²SCAN single point with independent-particle optics (18 atoms, 75 k-points, 163 bands, k·p interpolation between the k-points): 76 s on 4 vCPUs (Intel Xeon).", "r²SCAN single point with independent-particle optics (18 atoms, 75 k-points, 1 k-point for the optics, 56 empty bands): 17 s on 4 vCPUs (Intel Xeon).", "Together these used 13 vCPU-minutes."]}}